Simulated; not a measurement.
{"formula": "FeI2", "space_group": "C2/m", "property": "a calculation that gave no result", "of": "a structure, formation energy and energy above competing phases from up to four learned potentials", "method": {"name": "a look by learned potentials, starting from the crystal as relaxed in r²SCAN+U+rVV10 (U = 2.5 eV on Fe)", "program": "UPET 0.3.1; MACE 0.3.16; ASE 3.30", "in_general": "Up to four learned potentials, and not DFT, relax the crystal, its elements and its likeliest competing phases: PET-MAD 1.6 and PET-OMATPES, which learned r²SCAN, and PET-OMat and MACE-MPA-0, which learned PBE. The first that suits it gives the values. None has dispersion or tells magnetic orders apart. For nine in ten dense, nonmagnetic crystals, volume was within 1% of r²SCAN's, and energy above competing phases within 25 meV per atom. ASE relaxes each structure, and our own scripts compare their energies. A gas is taken as a solid, with a fixed correction to r²SCAN's gas in the potentials that learned that functional."}, "notes": ["Its times may leave out other runs that it had begun."], "structure": {"cell": {"a": 7.097, "b": 4.024, "c": 6.782, "beta": 90.2}, "sites": [["Fe", "2a", 0, 0, 0], ["I", "4i", 0.3333, 0, 0.7599]], "relaxed_in": "r²SCAN+U+rVV10 (U = 2.5 eV on Fe)", "starting_structure": "a calculated one from the Materials Project"}, "notes_on_the_results": {"notes": ["PET-MAD is left out, since it learned from calculations without spin. PET-OMATPES and PET-OMat gave no structure, since the crystal's parts lie further apart than they can feel. MACE-MPA-0 alone isn't relied on, since it can hold a gap open that is too wide. Given the above, the following numbers count as no result, and can be far off. They come from the learned potentials' own relaxations, and not from DFT's. PET-MAD gave a volume of 28.65 Å³ per atom, a formation energy of −0.302 eV per atom and a height of −63 meV per atom above the lowest mixture. PET-OMATPES, which ended with a gap too wide for it to feel across, gave a volume of 32.64 Å³ per atom, a formation energy of −0.325 eV per atom and a height of −46 meV per atom above the lowest mixture. PET-OMat, which ended with a gap too wide for it to feel across, gave a volume of 34.41 Å³ per atom, a formation energy of −0.086 eV per atom and a height of 62 meV per atom above the lowest mixture. MACE-MPA-0 gave a volume of 35.59 Å³ per atom, a formation energy of −0.053 eV per atom and a height of 112 meV per atom above the lowest mixture. In MACE-MPA-0, PET-OMATPES and PET-OMat, the lowest mixture is 89% FeI₃ (from OQMD, space group P2_1/c) and 11% elemental Fe (space group Im-3m), by atoms. In PET-MAD, it is 89% FeI₃ (structure by analogy, space group R-3) and 11% elemental Fe (space group Im-3m), by atoms."]}, "run_times": {"this_calculation": ["The learned potentials MACE-MPA-0, PET-MAD, PET-OMat and PET-OMATPES, relaxation in each, 8 runs: from 21 s (1 atom) to 63 s (16 atoms) on 4 vCPUs, summing to 5.3 min."]}}